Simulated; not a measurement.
{"material": "amorphous SiO₂/largely crystalline HfO₂ with an oxide layer of 75% Ca and 25% Nb", "family": "dipole layers between amorphous silica and largely crystalline hafnia", "design": {"dopant": "Nb", "codopant": "Ca", "share": 75}, "added_cations_1e14_per_cm2": {"Ca": 5.44, "Nb": 1.81}, "method": "Learned potentials made this structure. NEP89 quenched the two films, and PET-MAD relaxed them, and then, with every mass set to 25 u, melted the middle of the stack at 5000 K, held it at 3200 K for 4.5 ps, cooled it to 1400 K in 9 ps and then to 100 K, and relaxed it. r²SCAN at 500 eV (PAW, Γ point, dipole correction) then relaxed it for up to 12 steps, towards 0.12 eV/Å. Atoms tagged 0 stayed where the potentials put them, and those tagged 2 moved as one body. The undoped stacks' and crystalline oxides' values were calculated beforehand in the DFT code, with the same PAW files. A threshold shift is the vacuum step of a blank, which is the same stack with a layer of HfO₂, less this stack's.", "check_against_measurements": "This method missed its check: for six elements, differences between mean shifts were 0.32 V off, where 0.25 was allowed and predicting no change gives 0.44. That supports a large change's direction, and not its size. The other quantities are unchecked. No measured shift was compared for Ca. No measured shift was compared for Nb.", "limits": "There is no silicon channel, gate metal or fixed charge, and the layer was put at the interface by hand. The potentials have no explicit long-range electrostatics. PET-MAD's energies favour large dipoles more than r²SCAN's do, so it probably exaggerates differences between layers. The slab's free faces can set its gap. The melt's height is fixed by an assumed volume for each oxide, which the added thickness mostly repeats.", "note": "This is one small glass. Its step scatters from glass to glass by 0.6 to 1.2 V, depending on the layer, so only the mean of many is a prediction. A state's shares are as the DFT code divides it among the atoms, and another division would give other shares.", "zero_of_the_shifts": "The blank only adds HfO₂ to HfO₂, which should shift nothing, yet its vacuum step lies 0.26 ± 0.05 V from that of the stack with no layer, for an unknown cause. So the zero of these shifts is unsure by about that much, and those from the blank were mostly more negative than the measured ones.", "threshold_shift_of_all_cells_V": {"mean": -0.777, "standard_error": 0.077, "cells": 128, "mean_from_the_stack_with_no_layer": -0.513}, "r2SCAN": {"vacuum_step_hafnia_less_silica_eV": -0.798, "slab_gap_eV": 3.582, "highest_filled_state_shares": {"O": 0.94, "Si": 0.0, "Hf": 0.04, "Ca": 0.01, "Nb": 0.0}, "lowest_empty_state_shares": {"O": 0.31, "Si": 0.0, "Hf": 0.06, "Ca": 0.01, "Nb": 0.62}, "threshold_shift_V": -1.129, "largest_force_left_eV_per_angstrom": 0.119, "dopants": {"Ca": {"effective_coordination_number": 5.17, "oxygen_bond_angstrom": 2.34, "share_of_its_oxygens_on_Si": 0.43, "share_of_its_oxygens_on_Hf": 0.52}, "Nb": {"effective_coordination_number": 5.32, "oxygen_bond_angstrom": 1.99, "share_of_its_oxygens_on_Si": 0.08, "share_of_its_oxygens_on_Hf": 0.75}}, "Si_O_Si_bridges": 45, "oxygens_on_one_Si": 6, "O_O_bonds": 0}, "structure_from_the_learned_potentials": {"cell_angstrom": [10.5, 10.5, 29.0], "elements": "O O O O Si O O Si Si Si O O Si O O O O Si Si O O O O O Si Si O Si O O O O O Si Si Si O Si Si Si Si O O O O O O Si O O O O O O O O O O Si Si Si O O Si O O Si O O O Si O O O O O Hf O O Hf O O O O Hf O O O O O O O Hf O Hf O Hf O O Hf O O Hf Hf Hf Hf O Hf Hf O O Hf O O Hf O O O O O O Hf Hf O Hf O O O O O Hf Hf Hf O O Hf O Hf O O Hf O O O O Ca O O O Nb O Nb O O O O Ca O Ca Ca O Ca Ca", "tags": "1011010000011000100100010110010101111111100011011001010111101110100100012111122221221221111122111222111211122112121221212111211212122222122112221111111111111111111", "positions_angstrom": [[2.661, 6.756, 10.434], [8.428, 9.501, 7.455], [1.302, 2.493, 9.622], [0.71, 6.844, 13.054], [6.46, 1.243, 5.978], [6.881, 6.271, 11.159], [7.334, 5.438, 5.695], [0.918, 10.482, 6.492], [5.293, 10.36, 8.223], [8.407, 6.592, 6.153], [3.147, 2.494, 6.061], [6.933, 5.461, 13.709], [7.343, 7.863, 11.28], [2.041, 4.934, 6.031], [6.105, 4.55, 7.945], [6.341, 0.931, 7.571], [5.209, 10.356, 9.804], [0.314, 2.493, 8.305], [7.405, 8.448, 8.15], [1.459, 10.458, 10.09], [0.814, 1.424, 7.215], [8.409, 8.034, 5.323], [5.873, 8.886, 7.762], [4.486, 5.049, 10.21], [0.693, 5.272, 6.899], [5.144, 10.1, 11.38], [5.559, 1.11, 11.987], [3.574, 0.929, 6.106], [9.287, 2.164, 8.698], [5.313, 2.706, 9.702], [3.861, 0.274, 7.582], [3.471, 0.455, 14.204], [2.281, 0.068, 5.594], [0.432, 9.521, 9.254], [1.688, 7.901, 13.854], [0.758, 5.361, 12.257], [4.878, 4.705, 16.255], [1.171, 6.617, 9.709], [9.026, 1.224, 10.008], [6.273, 5.24, 12.259], [2.655, 0.04, 12.915], [7.872, 6.982, 7.646], [10.147, 10.115, 5.544], [5.003, 0.852, 5.308], [6.027, 8.811, 11.833], [0.419, 8.035, 9.828], [0.218, 3.897, 7.564], [6.197, 2.288, 10.996], [2.018, 1.371, 12.163], [9.927, 5.966, 6.128], [1.153, 6.205, 8.127], [3.658, 9.79, 11.866], [7.592, 0.254, 5.318], [1.505, 9.429, 13.296], [3.555, 4.084, 8.072], [7.553, 1.528, 10.536], [3.176, 7.358, 13.807], [6.43, 3.647, 11.857], [1.138, 1.378, 10.818], [6.264, 4.364, 6.313], [3.508, 5.674, 11.349], [9.492, 10.234, 9.572], [0.354, 5.591, 10.68], [4.898, 4.13, 8.985], [10.059, 1.567, 11.241], [6.743, 2.852, 5.863], [3.355, 4.049, 6.446], [10.253, 4.478, 13.102], [0.94, 9.397, 7.696], [4.732, 4.597, 5.758], [8.635, 9.6, 5.845], [7.528, 8.407, 9.759], [4.557, 9.608, 21.876], [5.558, 6.184, 19.168], [8.673, 2.387, 17.924], [3.261, 6.097, 18.059], [9.794, 4.458, 17.751], [7.326, 0.862, 23.636], [2.028, 9.606, 21.67], [0.786, 2.608, 23.259], [7.326, 7.864, 23.648], [0.828, 7.846, 19.16], [7.326, 4.357, 23.642], [4.882, 4.362, 23.685], [4.515, 1.182, 18.494], [4.882, 7.856, 23.687], [4.561, 2.61, 21.871], [8.642, 9.972, 17.746], [9.037, 6.412, 18.09], [5.575, 2.928, 19.147], [3.232, 4.433, 20.029], [6.852, 6.782, 15.832], [6.031, 2.609, 23.265], [9.804, 9.608, 21.879], [4.657, 4.494, 18.308], [3.52, 9.691, 18.333], [7.473, 2.46, 19.526], [4.884, 0.861, 23.687], [7.277, 6.117, 21.687], [6.029, 9.608, 23.268], [8.932, 4.644, 15.882], [3.233, 7.825, 20.04], [7.421, 8.639, 16.391], [0.781, 6.109, 23.261], [1.795, 2.734, 19.432], [1.851, 9.678, 19.467], [0.874, 9.763, 17.451], [3.443, 7.859, 22.156], [6.025, 6.11, 23.268], [0.633, 4.48, 19.522], [8.387, 4.329, 19.961], [8.69, 7.86, 22.17], [0.599, 2.766, 17.623], [7.276, 9.61, 21.683], [7.546, 6.118, 19.433], [4.56, 6.111, 21.868], [10.138, 4.362, 23.689], [8.635, 0.868, 20.114], [2.079, 7.862, 23.634], [4.725, 0.817, 16.645], [9.806, 6.112, 21.875], [1.877, 6.092, 19.549], [7.638, 9.686, 19.523], [3.143, 0.967, 20.054], [3.446, 4.36, 22.153], [6.437, 8.524, 18.255], [6.245, 0.6, 19.346], [2.033, 2.611, 21.67], [8.342, 7.868, 20.109], [2.079, 4.356, 23.627], [4.493, 7.822, 18.314], [3.448, 0.859, 22.153], [8.694, 4.361, 22.168], [10.139, 0.86, 23.688], [9.808, 2.612, 21.875], [0.784, 9.606, 23.26], [9.216, 8.078, 15.779], [8.696, 0.86, 22.165], [2.079, 0.857, 23.624], [4.232, 7.911, 16.374], [0.086, 7.717, 17.158], [2.03, 6.115, 21.674], [10.137, 7.857, 23.692], [7.281, 2.615, 21.681], [10.081, 1.169, 15.728], [9.264, 2.947, 14.426], [6.533, 9.554, 14.978], [1.347, 7.856, 15.47], [4.718, 5.809, 12.472], [10.107, 0.986, 17.499], [3.275, 2.833, 18.063], [6.823, 4.745, 15.848], [0.744, 0.917, 19.326], [8.451, 7.967, 12.376], [0.815, 5.791, 17.17], [2.343, 4.869, 12.173], [5.604, 1.136, 14.7], [6.953, 3.058, 15.039], [2.945, 9.851, 16.098], [8.997, 6.585, 14.01], [6.994, 4.617, 17.763], [2.903, 6.069, 15.834], [5.35, 7.73, 14.138]]}, "structure_after_r2SCAN": {"cell_angstrom": [10.5, 10.5, 29.0], "elements": "O O O O Si O O Si Si Si O O Si O O O O Si Si O O O O O Si Si O Si O O O O O Si Si Si O Si Si Si Si O O O O O O Si O O O O O O O O O O Si Si Si O O Si O O Si O O O Si O O O O O Hf O O Hf O O O O Hf O O O O O O O Hf O Hf O Hf O O Hf O O Hf Hf Hf Hf O Hf Hf O O Hf O O Hf O O O O O O Hf Hf O Hf O O O O O Hf Hf Hf O O Hf O Hf O O Hf O O O O Ca O O O Nb O Nb O O O O Ca O Ca Ca O Ca Ca", "tags": "1011010000011000100100010110010101111111100011011001010111101110100100012111122221221221111122111222111211122112121221212111211212122222122112221111111111111111111", "positions_angstrom": [[2.693, 6.794, 10.384], [8.428, 9.501, 7.455], [1.332, 2.558, 9.578], [0.739, 7.027, 13.02], [6.46, 1.243, 5.978], [6.872, 6.357, 11.112], [7.334, 5.438, 5.695], [0.918, 10.482, 6.492], [5.293, 10.36, 8.223], [8.407, 6.592, 6.153], [3.147, 2.494, 6.061], [6.974, 5.616, 13.66], [7.358, 7.933, 11.264], [2.041, 4.934, 6.031], [6.105, 4.55, 7.945], [6.341, 0.931, 7.571], [5.281, 10.414, 9.795], [0.314, 2.493, 8.305], [7.405, 8.448, 8.15], [1.48, 10.518, 10.049], [0.814, 1.424, 7.215], [8.409, 8.034, 5.323], [5.873, 8.886, 7.762], [4.472, 5.035, 10.222], [0.693, 5.272, 6.899], [5.194, 10.185, 11.365], [5.588, 1.196, 11.974], [3.574, 0.929, 6.106], [9.287, 2.164, 8.698], [5.344, 2.726, 9.7], [3.861, 0.274, 7.582], [3.537, 0.62, 14.07], [2.281, 0.068, 5.594], [0.443, 9.555, 9.256], [1.712, 8.144, 13.748], [0.767, 5.523, 12.268], [4.899, 5.116, 16.152], [1.192, 6.653, 9.693], [9.052, 1.248, 10.026], [6.285, 5.346, 12.237], [2.713, 0.196, 12.797], [7.872, 6.982, 7.646], [10.147, 10.115, 5.544], [5.003, 0.852, 5.308], [6.068, 8.901, 11.834], [0.457, 8.074, 9.829], [0.218, 3.897, 7.564], [6.241, 2.368, 10.998], [2.141, 1.536, 12.037], [9.927, 5.966, 6.128], [1.153, 6.205, 8.127], [3.693, 9.879, 11.786], [7.592, 0.254, 5.318], [1.503, 9.648, 13.138], [3.555, 4.084, 8.072], [7.598, 1.603, 10.573], [3.198, 7.587, 13.686], [6.45, 3.737, 11.856], [1.181, 1.448, 10.763], [6.264, 4.364, 6.313], [3.519, 5.736, 11.342], [9.499, 10.251, 9.592], [0.368, 5.663, 10.684], [4.898, 4.13, 8.985], [10.116, 1.61, 11.222], [6.743, 2.852, 5.863], [3.355, 4.049, 6.446], [10.237, 4.683, 13.12], [0.94, 9.397, 7.696], [4.732, 4.597, 5.758], [8.635, 9.6, 5.845], [7.54, 8.461, 9.745], [4.591, 10.079, 21.736], [5.578, 6.642, 19.064], [8.688, 2.829, 17.779], [3.282, 6.536, 17.939], [9.799, 4.873, 17.689], [7.36, 1.333, 23.496], [2.062, 10.078, 21.53], [0.82, 3.08, 23.118], [7.36, 8.336, 23.508], [0.864, 8.258, 19.043], [7.36, 4.828, 23.502], [4.916, 4.834, 23.545], [4.528, 1.634, 18.344], [4.916, 8.328, 23.547], [4.595, 3.082, 21.731], [8.67, 10.393, 17.602], [9.056, 6.847, 17.954], [5.581, 3.364, 19.036], [3.276, 4.888, 19.904], [6.923, 7.141, 15.659], [6.065, 3.08, 23.125], [9.838, 10.079, 21.739], [4.687, 4.942, 18.211], [3.562, 10.12, 18.201], [7.486, 2.916, 19.381], [4.918, 1.332, 23.547], [7.311, 6.588, 21.547], [6.063, 10.079, 23.128], [8.921, 5.0, 15.805], [3.27, 8.288, 19.906], [7.477, 9.004, 16.253], [0.815, 6.58, 23.121], [1.832, 3.182, 19.308], [1.898, 10.095, 19.339], [0.9, 10.165, 17.362], [3.477, 8.33, 22.016], [6.059, 6.581, 23.128], [0.675, 4.934, 19.418], [8.439, 4.787, 19.808], [8.724, 8.332, 22.03], [0.609, 3.203, 17.55], [7.31, 10.081, 21.543], [7.565, 6.587, 19.316], [4.594, 6.582, 21.728], [10.172, 4.834, 23.549], [8.662, 1.323, 19.959], [2.113, 8.333, 23.494], [4.655, 1.269, 16.491], [9.84, 6.584, 21.735], [1.914, 6.531, 19.441], [7.663, 10.14, 19.374], [3.176, 1.42, 19.909], [3.48, 4.831, 22.013], [6.477, 8.931, 18.111], [6.285, 1.052, 19.137], [2.066, 3.082, 21.53], [8.382, 8.333, 19.968], [2.113, 4.827, 23.487], [4.525, 8.252, 18.173], [3.482, 1.33, 22.013], [8.728, 4.832, 22.028], [10.173, 1.332, 23.548], [9.842, 3.084, 21.735], [0.818, 10.078, 23.12], [9.275, 8.469, 15.647], [8.73, 1.331, 22.025], [2.113, 1.328, 23.484], [4.259, 8.295, 16.239], [0.118, 8.102, 17.042], [2.064, 6.586, 21.534], [10.171, 8.328, 23.552], [7.315, 3.086, 21.541], [10.205, 1.55, 15.668], [9.214, 3.208, 14.426], [6.552, 9.908, 14.868], [1.403, 8.215, 15.365], [4.731, 5.888, 12.451], [10.142, 1.392, 17.436], [3.293, 3.298, 17.932], [6.836, 5.078, 15.761], [0.79, 1.345, 19.202], [8.497, 8.051, 12.318], [0.814, 6.176, 17.019], [2.339, 4.995, 12.201], [5.61, 1.46, 14.592], [6.942, 3.347, 15.053], [2.931, 10.216, 15.992], [9.03, 6.801, 14.033], [6.986, 5.051, 17.691], [2.904, 6.383, 15.742], [5.351, 8.035, 14.098]]}, "run_times": ["melt and quench of 2 cells with the learned potential PET-MAD, 64 runs (163 atoms): 3,437 to 7,328 s each on 4 vCPUs (AMD EPYC).", "r²SCAN relaxation, 128 runs (163 atoms): 124 to 927 s each on 16 vCPUs (AMD EPYC, Intel Xeon).", "HSE06 single point, 4 runs (163 atoms): 582 to 1,084 s each on 16 vCPUs (AMD EPYC, Intel Xeon)."]}